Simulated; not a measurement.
{"formula": "CuHg2AlSe4", "space_group": "I-4", "property": "pair of antisites", "of": {"defect": "Cu and Hg on each other's sites", "charge": 0}, "method": {"name": "r²SCAN+rVV10 supercell, relaxed in a fixed cell", "program": "dft", "known_error": "It wasn't checked against measurement; in our tests larger cells changed it by up to 0.52 eV, and may change it by more where the two atoms aren't neighbours or leave their sites."}, "notes": ["Two nearby atoms of unlike elements, from among Al, Cu and Hg, were exchanged in a supercell of 64 atoms that repeats every 11.8 Å, and all atoms were relaxed in the fixed cell.", "Only the neutral defect was calculated, though in a crystal with a gap a charged one may cost less.", "An element's sites are numbered in the order in which the structure lists them.", "The values leave out spin–orbit coupling.", "The remaining notes are on the crystal's structure and ground state.", "r²SCAN+rVV10 puts Cu's and Ag's filled d levels too high, so such a compound's gap is typically 0.6 to 1.1 eV too narrow, and can close."], "values": {"energy_to_exchange_two_nearby_atoms_eV": 0.24}, "structure": {"cell": {"a": 5.887, "c": 11.466}, "sites": [["Cu", "2a", 0, 0, 0], ["Hg", "2b", 0, 0, 0.5], ["Hg", "2c", 0, 0.5, 0.25], ["Al", "2d", 0, 0.5, 0.75], ["Se", "8g", 0.21, 0.2506, 0.8758]], "relaxed_in": "r²SCAN+rVV10", "starting_structure": "a calculated one from the Alexandria database"}, "ground_state": {"method": "r²SCAN+rVV10", "program": "dft", "energy_above_hull_meV_per_atom": 7, "magnetic_order": "none"}, "notes_on_the_results": {"notes": ["The cheapest pair is Cu–Hg1 (4.16 Å), whose exchange takes 0.24 eV.", "The mean distance to the atoms that were nearest to each site goes from 2.39 to 2.64 Å with Hg on Cu's site (4 Se) and from 2.66 to 2.42 Å with Cu on Hg1's site (4 Se).", "The crystal's gap in r²SCAN+rVV10 is 0.15 eV, and the swap leaves no level deep in it, and no free electrons or holes.", "A learned potential (PET-OMat) gave DFT its first guesses, and found no other low minimum by pushing the atoms around this pair, leaving aside any in which it goes back. Also relaxed: Cu–Hg2 (4.11 Å), 0.06 eV higher; Al–Cu (4.11 Å), 0.30 eV higher; Al–Hg1 (4.11 Å), 0.30 eV higher; Al–Hg2 (4.16 Å), 0.42 eV higher."]}, "run_times": {"this_property": ["The learned potential PET-OMat, relaxations of a supercell with an antisite pair (64 atoms, 5 defect positions): 35 s on 16 vCPUs (AMD EPYC).", "r²SCAN+rVV10 relaxation in a fixed cell, 5 runs (64 atoms, 9 k-points): from 52 s (4 steps) to 1.9 min (5 steps) on 16 vCPUs, summing to 5.8 min.", "r²SCAN+rVV10 relaxation in a fixed cell (64 atoms, 9 k-points, 5 steps): 6 s on one H100 GPU.", "r²SCAN+rVV10 single point, 2 runs (64 atoms, 9 k-points, spin-polarised): 6 s each on one H100 GPU.", "r²SCAN+rVV10 single point, 10 runs (64 atoms): from 62 s (9 k-points, spin-polarised) to 2.3 min (32 k-points) on 16 vCPUs, summing to 17 min.", "r²SCAN+rVV10 single point (8 atoms, 72 k-points): 9 s on 4 vCPUs (AMD EPYC).", "Together these used 6.2 vCPU-hours and 19 s of an H100.", "Its runs, timed or not, include those on the perfect crystal."]}}